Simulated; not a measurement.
{"formula": "Ta6CrRu5", "space_group": "Cmmm", "property": "relaxed structure and formation energy", "method": {"name": "r²SCAN", "program": "our DFT code", "known_error": "On alloys and other crystals with few anions or none in our tests, it missed measured formation enthalpies by 0.05 eV per atom and volumes by 1.5% on average. Its competing phases and elements may have used any of our builds. Put on one zero, their energies agreed within 0.13 meV per atom in nine of ten, but about one magnetic run in fifty ended in another state."}, "notes": ["A learned potential took the relaxation's first steps, and DFT finished it. No distortion of lower symmetry was looked for, except any that an order of spins or orbitals brings, so the crystal may be unstable against one.", "The values with spin–orbit coupling rest on a further run, with no atom moved and the spins started along c. All the others leave it out. In our tests on six compounds, our DFT code and VASP differed by 0.01 eV per atom on average in the coupling's effect on the formation energy.", "The hull is built from a list of measured and predicted phases of these elements, in the same method. Most of those were relaxed by a learned potential and then loosely by DFT, which in a few left the potential's cell as it was.", "In our tests the cohesive energies of 22 transition metals missed by 0.4 eV per atom on average, and a compound carries its elements' errors in proportion.", "The states at the Fermi level are averaged over about 0.1 eV.", "A label such as Ta1 counts that element's sites, in the structure's order.", "The formation energy is relative to bcc Ta, antiferromagnetic bcc Cr and hcp Ru.", "Our list of phases has no other structure of this formula, so none was compared.", "r²SCAN puts the magnetic metals Cr, Fe and Co too low in energy beside many of their compounds, so one that has been made can seem unstable, most of all where that element is among its competing phases. In our tests, the formation energies of CoSb, Co₂P, Zr₂Co, HfCo₂, FeGe, FeSi and Cr₃Si lay about 0.1 to 0.2 eV per atom above measured ones, but those of Pt's alloys with Cr or Fe (CrPt₃, FePt, FePt₃ and Fe₃Pt) lay about as far below."], "caution": "Some of these results are doubtful; see the notes after them.", "values": {"formation_energy_eV_per_atom": -0.33, "energy_above_hull_meV_per_atom": 52, "cohesive_energy_eV_per_atom": 7.22, "band_gap_eV": 0.0, "states_at_fermi_level_per_eV_per_atom": 0.87, "unenhanced_sommerfeld_coefficient_mJ_per_K2_per_mol_of_atoms": 2.05, "density_g_per_cm3": 14.66, "volume_Å3_per_atom": 15.51, "magnetic_order": "ferromagnetic", "kind_of_order_is_decided_in_this_method": false, "net_moment_μB_per_formula_unit": 1.0, "formation_energy_with_spin_orbit_eV_per_atom": -0.341, "band_gap_with_spin_orbit_eV": 0.0, "states_at_fermi_level_with_spin_orbit_per_eV_per_atom": 0.87, "dimensions_of_bonding": 3, "is_polar": false, "nearest_neighbours_Å": {"Ta–Cr": 2.66, "Ta–Ru": 2.69}, "neighbours": {"Ta1": "2 Cr at 2.69 Å, 6 Ru (2 at 2.73, 2 at 2.75 and 2 at 2.78 Å) and 6 Ta (1 at 3.07, 4 at 3.08 and 1 at 3.29 Å)", "Ta2": "1 Cr at 2.66 Å, 7 Ru at 2.69 to 2.77 Å and 6 Ta at 3.08 to 3.23 Å", "Cr": "8 Ta (4 at 2.66 and 4 at 2.69 Å) and 6 Ru (4 at 3.15 and 2 at 3.18 Å)", "Ru1": "8 Ta (4 at 2.69 and 4 at 2.75 Å) and 4 Ru at 3.14 Å", "Ru2": "8 Ta (4 at 2.71, 2 at 2.72 and 2 at 2.73 Å), 4 Ru (2 at 3.06 and 2 at 3.18 Å) and 2 Cr at 3.15 Å", "Ru3": "8 Ta (4 at 2.74, 2 at 2.77 and 2 at 2.78 Å) and 6 Ru (2 at 3.09, 2 at 3.14 and 2 at 3.18 Å)"}, "lowest_mixture_of_other_formulas": [{"formula": "TaRu", "space_group": "P2/m", "share_of_atoms": 0.667, "formation_energy_eV_per_atom": -0.429, "structure_is_from": "our own calculations"}, {"formula": "Ta2CrRu", "space_group": "P4/mmm", "share_of_atoms": 0.333, "formation_energy_eV_per_atom": -0.288, "structure_is_from": "OQMD"}], "energy_above_that_mixture_meV_per_atom": 52}, "structure": {"cell": {"a": 4.412, "b": 13.267, "c": 6.358}, "sites": [["Ta", "4k", 0, 0, 0.2414], ["Ta", "8n", 0, 0.3377, 0.2459], ["Cr", "2b", 0.5, 0, 0], ["Ru", "2c", 0.5, 0, 0.5], ["Ru", "4i", 0, 0.1699, 0], ["Ru", "4j", 0, 0.1685, 0.5]], "relaxed_in": "r²SCAN", "before_relaxation": {"source": "a calculated one from the Alexandria database", "space_group": "Cmmm", "cell": {"a": 4.396, "b": 13.244, "c": 6.521}, "sites": [["Ta", "4k", 0, 0, 0.2404], ["Ta", "8n", 0, 0.3372, 0.246], ["Cr", "2b", 0.5, 0, 0], ["Ru", "2c", 0.5, 0, 0.5], ["Ru", "4i", 0, 0.1694, 0], ["Ru", "4j", 0, 0.1679, 0.5]]}}, "notes_on_the_results": {"notes": ["The magnetic order is undecided, since the lowest states are too close to rank with confidence. DFT often gives a metal weak moments that the real one lacks, so this one's may not be real."]}, "run_times": {"relaxation_and_ground_state": ["The learned potential PET-OMat, first guess at the structure, which DFT may not use (12 atoms): 14 s on 4 vCPUs (AMD EPYC).", "Our DFT code, r²SCAN single point, 15 runs (12 atoms): from 13 s (200 k-points, light settings) to 65 s (200 k-points, spin-polarised, light settings) on 4 vCPUs (AMD EPYC), summing to 9.1 min.", "Our DFT code, r²SCAN single point, 22 runs (spin-polarised): from 23 s to 1.9 min (both of those: 24 atoms, 96 k-points, light settings) on 16 vCPUs, summing to 21 min.", "Our DFT code, r²SCAN relaxation, 4 runs: from 29 s (12 atoms, 480 k-points, 7 steps) to 75 s (24 atoms, 240 k-points, spin-polarised, 5 steps) on 16 vCPUs (AMD EPYC), summing to 3.3 min.", "Our DFT code, r²SCAN single point (24 atoms, 96 k-points, spin-polarised, light settings): 2.9 min on 16 vCPUs (AMD EPYC).", "Our DFT code, r²SCAN single point with band energies (12 atoms, 480 k-points, bands at 214 k-points, spin-polarised): 38 s on 16 vCPUs (AMD EPYC).", "Our DFT code, r²SCAN single point with density of states (12 atoms, 135 k-points, 1,080-point k-mesh for the density of states, spin-polarised): 18 s on 16 vCPUs (AMD EPYC).", "Our DFT code, r²SCAN+SOC single point with density of states (12 atoms, 135 k-points, 1,080-point k-mesh for the density of states): 70 s on 16 vCPUs (AMD EPYC).", "Together these used 8.4 vCPU-hours."]}}